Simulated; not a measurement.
{"formula": "Ni2NbSn", "space_group": "Fm-3m", "property": "relaxed structure and ground state", "method": {"name": "LAK", "program": "VASP 6.6.1", "in_general": "The crystal is relaxed with density functional theory in VASP, a plane-wave PAW code, using LAK, a meta-GGA functional, with spin. DFT starts from a learned potential's guess (PET-MAD or PET-OMat) where that lies near the starting structure, and from the starting structure too where the guess goes far. A few collinear magnetic orders are tried wherever a moment survives, and the relaxation keeps the starting symmetry unless such an order lowers it. All this is at 0 K, for perfectly ordered crystals, without zero-point energy, spin–orbit coupling, a Hubbard U or long-range dispersion forces. VASP gives the energies, forces and stresses, and our own optimiser moves the atoms and the cell, with the stress corrected for the finite cutoff."}, "values": {"volume_Å3_per_atom": 15.24, "density_g_per_cm3": 8.96, "formation_energy_eV_per_atom": -0.1, "band_gap_eV": 0.0, "magnetic_order": "none"}, "structure": {"cell": {"a": 6.248}, "sites": [["Ni", "8c", 0.25, 0.25, 0.25], ["Nb", "4a", 0, 0, 0], ["Sn", "4b", 0.5, 0.5, 0.5]], "relaxed_in": "LAK", "starting_structure": "a measured one from the Crystallography Open Database", "before_relaxation": {"space_group": "Fm-3m", "cell": {"a": 6.179}, "sites": [["Ni", "8c", 0.25, 0.25, 0.25], ["Nb", "4a", 0, 0, 0], ["Sn", "4b", 0.5, 0.5, 0.5]]}}, "measured": ["Measured at an unlisted temperature: a = 6.179 Å (Wernick et al., Materials Letters 2, 90, 1983; COD 1539316). The relaxed volume is 3.4% larger."], "notes_on_the_results": {"notes": ["Relaxed Ni₂NbSn: space group Fm-3m, 4 atoms in the primitive cell, 15.24 Å³ per atom, 8.96 g/cm³", "Neighbours: Ni has 4 Nb at 2.71 Å, 4 Sn at 2.71 Å and 6 Ni at 3.12 Å. Nb has 8 Ni at 2.71 Å and 6 Sn at 3.12 Å. Sn has 8 Ni at 2.71 Å and 6 Nb at 3.12 Å.", "Formation energy: −0.100 eV per atom, from ferromagnetic fcc Ni (space group Fm-3m), bcc Nb (space group Im-3m) and grey Sn (space group Fd-3m).", "Magnetism: no moments. No lower state came from starting with parallel spins.", "Band gap (LAK): none, so it is a metal. The density of states at the Fermi level, averaged over about 0.1 eV, is 0.48 per eV per atom."]}, "run_times": {"this_calculation": ["VASP, LAK single point, 3 runs (4 atoms, light settings): from 96 s (7×7×7 k-mesh) to 3.4 min (7×7×7 k-mesh, spin-polarised) on 4 vCPUs (AMD EPYC), summing to 7.3 min.", "The learned potential PET-OMat, finite-difference Hessian to precondition DFT's relaxation, 2 runs (4 atoms): 11 to 17 s each on 4 vCPUs (AMD EPYC).", "VASP, LAK relaxation (4 atoms, 7×7×7 k-mesh, 3 steps): 3.8 min on 4 vCPUs (AMD EPYC).", "VASP, LAK relaxation (4 atoms, 12×12×12 k-mesh, 3 steps): 4.4 min on 16 vCPUs (Intel Xeon).", "VASP, LAK single point with band energies (4 atoms, 9×9×9 k-mesh, bands at 72 k-points): 5.8 min on 4 vCPUs (AMD EPYC).", "Together these used 2.3 vCPU-hours."]}}